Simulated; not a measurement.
{"formula": "AuSn", "space_group": "P6_3/mmc", "property": "relaxed structure and ground state", "method": {"name": "PBE+D3", "program": "dft", "in_general": "The crystal is relaxed with density functional theory in a plane-wave PAW code, using PBE+D3, with spin. That is PBE, a GGA functional, with the D3(BJ) correction for dispersion forces. DFT starts from a learned potential's guess (PET-MAD or PET-OMat) where that lies near the starting structure, and from the starting structure too where the guess goes far. A few collinear magnetic orders are tried wherever a moment survives, and the relaxation keeps the starting symmetry unless such an order lowers it. All this is at 0 K, for perfectly ordered crystals, without zero-point energy, spin–orbit coupling or a Hubbard U."}, "values": {"volume_Å3_per_atom": 22.88, "density_g_per_cm3": 11.46, "formation_energy_eV_per_atom": -0.162, "band_gap_eV": 0.0, "magnetic_order": "none"}, "structure": {"cell": {"a": 4.343, "c": 5.602}, "sites": [["Au", "2a", 0, 0, 0], ["Sn", "2c", "1/3", "2/3", 0.25]], "relaxed_in": "PBE+D3", "starting_structure": "a measured one from the Crystallography Open Database", "before_relaxation": {"space_group": "P6_3/mmc", "cell": {"a": 4.323, "c": 5.523}, "sites": [["Au", "2a", 0, 0, 0], ["Sn", "2c", "1/3", "2/3", 0.25]]}}, "measured": ["Measured at an unlisted temperature: a = 4.323 Å and c = 5.523 Å (Zeitschrift für Physikalische Chemie, Abteilung B: Chemie der Elementarprozesse, Aufbau der Materie 14, 91, 1931; COD 1510301). Cells that old were often given in kX units, and so may be 0.2% too short. The relaxed volume is 2.4% larger."], "notes_on_the_results": {"notes": ["Relaxed AuSn: space group P6_3/mmc, 4 atoms in the primitive cell, 22.88 Å³ per atom, 11.46 g/cm³", "Neighbours: Au has 2 Au at 2.80 Å and 6 Sn at 2.87 Å. Sn has 6 Au at 2.87 Å. The shortest Sn–Sn distance is 3.76 Å.", "Formation energy: −0.162 eV per atom, from fcc Au (space group Fm-3m) and white Sn (space group I4_1/amd; PBE+D3 puts this form 49 meV per atom lower than grey Sn).", "Magnetism: no moments. No lower state came from starting with parallel spins.", "Band gap (PBE+D3): none, so it is a metal. The density of states at the Fermi level, averaged over about 0.1 eV, is 0.34 per eV per atom."]}, "run_times": {"this_calculation": ["PBE+D3 single point, 4 runs (4 atoms): from 4 s (448 k-points, light settings) to 5 s (448 k-points, spin-polarised, light settings) on 4 vCPUs (AMD EPYC), summing to 19 s.", "PBE+D3 relaxation, 2 runs (4 atoms): 7 s (567 k-points, 4 steps) and 14 s (2,700 k-points, 5 steps) on 4 vCPUs (AMD EPYC).", "PBE+D3 single point with band energies (4 atoms, 567 k-points, bands at 201 k-points): 9 s on 4 vCPUs (AMD EPYC).", "s-dftd3, D3 dispersion energies at several volumes (4 atoms): 1 s on 4 vCPUs (Intel Xeon).", "Together these used 3.3 vCPU-minutes."]}}